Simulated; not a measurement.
{"formula": "BaHfSi2O7", "space_group": "C2", "property": "electric field gradients and quadrupole couplings", "method": {"name": "r²SCAN", "program": "dft", "known_error": "In our tests on 74 crystals, 83 quadrupole couplings of various elements lay typically 10% from the measured ones, and within 25% four times in five, though small ones can be far off."}, "notes": ["The gradients are for atoms at rest. Vzz is the tensor's principal value of largest size. A coupling is the size of eQVzz/h, for the isotope's tabulated quadrupole moment Q (Stone, IAEA, INDC(NDS)-0833, 2021). A site's number counts its element's sites in the structure's order.", "Spin–orbit coupling is left out, which can move the gradients at and beside Hf. In our tests it moved some heavy elements' by next to nothing, and Bi's in Bi₂Se₃ by over half.", "The remaining notes are on the crystal's structure and ground state.", "The gap in r²SCAN is typically 20 to 30% too narrow, by our tests."], "caution": "Some of these results are doubtful; see the notes after them.", "values": {"sites": {"Ba": {"Vzz_1e21_V_per_m2": 20.2, "asymmetry": 0.74, "isotope": "137Ba", "quadrupole_coupling_size_MHz": 115, "highest_NQR_line_MHz": 62.5}, "Hf": {"Vzz_1e21_V_per_m2": -15.9, "asymmetry": 0.1, "isotope": "177Hf", "quadrupole_coupling_size_MHz": 1296, "highest_NQR_line_MHz": 277}, "Si": {"Vzz_1e21_V_per_m2": -2.98, "asymmetry": 0.83}, "O1": {"Vzz_1e21_V_per_m2": 8.32, "asymmetry": 0.32, "Vzz_axis": "at 21° to its shortest bond (to Si)", "isotope": "17O", "quadrupole_coupling_size_MHz": 5.15, "highest_NQR_line_MHz": 1.52}, "O2": {"Vzz_1e21_V_per_m2": 6.73, "asymmetry": 0.46, "Vzz_axis": "at 19° to its shortest bond (to Si)", "isotope": "17O", "quadrupole_coupling_size_MHz": 4.17, "highest_NQR_line_MHz": 1.2}, "O3": {"Vzz_1e21_V_per_m2": 6.42, "asymmetry": 0.28, "Vzz_axis": "towards a neighbouring Si", "isotope": "17O", "quadrupole_coupling_size_MHz": 3.97, "highest_NQR_line_MHz": 1.17}, "O4": {"Vzz_1e21_V_per_m2": 6.27, "asymmetry": 0.31, "Vzz_axis": "towards a neighbouring Si", "isotope": "17O", "quadrupole_coupling_size_MHz": 3.88, "highest_NQR_line_MHz": 1.14}}}, "structure": {"cell": {"a": 7.177, "b": 8.806, "c": 4.706, "beta": 99.01}, "sites": [["Ba", "2a", 0, 0, 0], ["Hf", "2a", 0, 0.5934, 0], ["Si", "4c", 0.2068, 0.27, 0.4304], ["O", "2b", 0, 0.202, 0.5], ["O", "4c", 0.1473, 0.7687, 0.2733], ["O", "4c", 0.1626, 0.4291, 0.2522], ["O", "4c", 0.211, 0.6444, 0.7728]], "relaxed_in": "r²SCAN", "starting_structure": "a calculated one from the Alexandria database"}, "ground_state": {"method": "r²SCAN", "program": "dft", "energy_above_hull_meV_per_atom": 80, "magnetic_order": "none"}, "notes_on_the_results": {"notes": ["By Löwdin's projections, O1's p orbital along the axis of Vzz holds 1.59 electrons, and the two across it 1.79 each on average; O2's p orbital along the axis of Vzz holds 1.61 electrons, and the two across it 1.76 each on average; O3's p orbital along the axis of Vzz holds 1.60 electrons, and the two across it 1.76 each on average. These counts move charge from anions to cations, so they compare only between sites with like neighbours, and to about 0.03 electron. In our tests such counts followed large changes of a gradient, but not always those of about 10%.", "Where the asymmetry is near 1, Vzz's sign and axis say little."]}, "run_times": {"this_property": ["r²SCAN single point with electric field gradients (11 atoms, 288 k-points): 22 s on 4 vCPUs (AMD EPYC).", "r²SCAN single point (11 atoms, 288 k-points): 29 s on 4 vCPUs (AMD EPYC).", "Together these used 3.4 vCPU-minutes."]}}